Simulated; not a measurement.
{"formula": "Sr2ErRuO6", "space_group": "P2_1/c", "property": "infrared spectrum", "method": {"name": "r²SCAN, from the harmonic vibrations at Γ and the Born charges, with those charges from Berry phases, and with the electronic permittivity in HSE06", "program": "our DFT code", "known_error": "In our tests of r²SCAN on 200 measured infrared and Raman lines of 41 crystals, half of the frequencies were within 1.6% and nine in ten within 7%, soft ones worst, but no intensity was compared with a measurement; none of those tests used our PAW files with 4f in the core or was on a magnet."}, "notes": ["In our tests HSE06's electronic permittivity was 5% below the measured one in MnO, and 7 to 25% below PBEsol+U's in four oxides.", "By symmetry, the optical modes are 12Ag + 12Bg, seen in Raman spectra alone; and 17Au + 16Bu, seen in infrared spectra alone.", "Only a few kinds of bond are examined in naming a mode's motion, so it may also stretch others.", "The lines are at their harmonic, transverse frequencies. Stability away from Γ wasn't calculated. Intensities are areas, averaged over directions and for a mole of the formula as it's written. A relative one has the largest as 100, and is null where symmetry forbids the line. Brackets give the direction of the field that is absorbed. Only the main shares of the kinetic energy are given.", "The remaining notes are on the crystal's structure and ground state.", "Er is calculated as trivalent, with its 4f electrons held in the core, so their moment and levels are left out. Its PAW file is pslibrary's, regenerated with an added f projector that was set by agreement with VASP.", "r²SCAN can choose the wrong magnetic order, or give one to a crystal that really has none."], "caution": "Some of these results are doubtful; see the notes after them.", "structure": {"cell": {"a": 5.748, "b": 5.774, "c": 9.936, "beta": 125.05}, "sites": [["Sr", "4e", 0.2574, 0.0308, 0.7507], ["Er", "2a", 0, 0, 0], ["Ru", "2d", 0.5, 0, 0.5], ["O", "4e", 0.1966, 0.015, 0.2651], ["O", "4e", 0.268, 0.7031, 0.0357], ["O", "4e", 0.3362, 0.2306, 0.0369]], "relaxed_in": "r²SCAN", "starting_structure": "a measured one from the Crystallography Open Database"}, "values": {"infrared_active_lines": 33, "strongest_line_cm-1": 532, "its_intensity_km_per_mol": 2162, "total_intensity_km_per_mol": 12272, "highest_polar_longitudinal_frequency_cm-1": 737, "lines": [{"frequency_cm-1": 85, "symmetry": "Au (∥ b)", "relative_intensity": 0, "raman_active": false, "kinetic_energy": "Sr 46%, Er 35%"}, {"frequency_cm-1": 90, "symmetry": "Bu (⊥ b)", "relative_intensity": 0, "raman_active": false, "kinetic_energy": "Er 50%, Sr 40%"}, {"frequency_cm-1": 93, "symmetry": "Ag", "relative_intensity": null, "raman_active": true, "kinetic_energy": "Sr 80%, O 20%"}, {"frequency_cm-1": 103, "symmetry": "Au (∥ b)", "relative_intensity": 0, "raman_active": false, "kinetic_energy": "Sr 77%, Er 19%"}, {"frequency_cm-1": 110, "symmetry": "Bg", "relative_intensity": null, "raman_active": true, "kinetic_energy": "Sr 93%"}, {"frequency_cm-1": 113, "symmetry": "Ag", "relative_intensity": null, "raman_active": true, "kinetic_energy": "Sr 53%, O 47%"}, {"frequency_cm-1": 118, "symmetry": "Bu (⊥ b)", "relative_intensity": 1, "raman_active": false, "kinetic_energy": "Sr 43%, Ru 30%, O 15%"}, {"frequency_cm-1": 122, "symmetry": "Au (∥ b)", "relative_intensity": 2, "raman_active": false, "kinetic_energy": "Sr 50%, Ru 24%, Er 15%"}, {"frequency_cm-1": 123, "symmetry": "Au (∥ b)", "relative_intensity": 0, "raman_active": false, "kinetic_energy": "Er 74%, Ru 17%"}, {"frequency_cm-1": 130, "symmetry": "Ag", "relative_intensity": null, "raman_active": true, "kinetic_energy": "Sr 96%"}, {"frequency_cm-1": 132, "symmetry": "Bu (⊥ b)", "relative_intensity": 7, "raman_active": false, "kinetic_energy": "Sr 64%, Er 19%"}, {"frequency_cm-1": 133, "symmetry": "Bg", "relative_intensity": null, "raman_active": true, "kinetic_energy": "Sr 54%, O 46%"}, {"frequency_cm-1": 137, "symmetry": "Bg", "relative_intensity": null, "raman_active": true, "kinetic_energy": "O 76%, Sr 24%", "motion": "turns RuO₆ groups"}, {"frequency_cm-1": 141, "symmetry": "Au (∥ b)", "relative_intensity": 5, "raman_active": false, "kinetic_energy": "Sr 62%, Er 19%"}, {"frequency_cm-1": 145, "symmetry": "Bu (⊥ b)", "relative_intensity": 4, "raman_active": false, "kinetic_energy": "Sr 63%, Er 23%"}, {"frequency_cm-1": 145, "symmetry": "Bg", "relative_intensity": null, "raman_active": true, "kinetic_energy": "O 53%, Sr 47%"}, {"frequency_cm-1": 157, "symmetry": "Bg", "relative_intensity": null, "raman_active": true, "kinetic_energy": "Sr 71%, O 29%"}, {"frequency_cm-1": 167, "symmetry": "Ag", "relative_intensity": null, "raman_active": true, "kinetic_energy": "Sr 62%, O 38%"}, {"frequency_cm-1": 188, "symmetry": "Au (∥ b)", "relative_intensity": 23, "raman_active": false, "kinetic_energy": "O 37%, Er 36%, Ru 26%"}, {"frequency_cm-1": 194, "symmetry": "Bu (⊥ b)", "relative_intensity": 26, "raman_active": false, "kinetic_energy": "Er 50%, O 34%"}, {"frequency_cm-1": 198, "symmetry": "Bu (⊥ b)", "relative_intensity": 37, "raman_active": false, "kinetic_energy": "Er 46%, O 36%, Ru 16%"}, {"frequency_cm-1": 203, "symmetry": "Bu (⊥ b)", "relative_intensity": 11, "raman_active": false, "kinetic_energy": "O 36%, Er 27%, Ru 24%"}, {"frequency_cm-1": 204, "symmetry": "Au (∥ b)", "relative_intensity": 11, "raman_active": false, "kinetic_energy": "Ru 34%, O 33%, Er 32%", "motion": "shifts RuO₆ groups"}, {"frequency_cm-1": 213, "symmetry": "Au (∥ b)", "relative_intensity": 2, "raman_active": false, "kinetic_energy": "O 39%, Er 27%, Ru 17%"}, {"frequency_cm-1": 222, "symmetry": "Ag", "relative_intensity": null, "raman_active": true, "kinetic_energy": "O 96%", "motion": "turns RuO₆ groups"}, {"frequency_cm-1": 240, "symmetry": "Ag", "relative_intensity": null, "raman_active": true, "kinetic_energy": "O 96%", "motion": "turns RuO₆ groups"}, {"frequency_cm-1": 267, "symmetry": "Au (∥ b)", "relative_intensity": 0, "raman_active": false, "kinetic_energy": "O 93%", "motion": "bends RuO₆ groups"}, {"frequency_cm-1": 267, "symmetry": "Bg", "relative_intensity": null, "raman_active": true, "kinetic_energy": "O 92%", "motion": "turns RuO₆ groups"}, {"frequency_cm-1": 270, "symmetry": "Au (∥ b)", "relative_intensity": 0, "raman_active": false, "kinetic_energy": "O 88%", "motion": "bends RuO₆ groups"}, {"frequency_cm-1": 278, "symmetry": "Bu (⊥ b)", "relative_intensity": 1, "raman_active": false, "kinetic_energy": "O 92%", "motion": "bends RuO₆ groups"}, {"frequency_cm-1": 289, "symmetry": "Bu (⊥ b)", "relative_intensity": 0, "raman_active": false, "kinetic_energy": "O 89%", "motion": "bends RuO₆ groups"}, {"frequency_cm-1": 309, "symmetry": "Au (∥ b)", "relative_intensity": 4, "raman_active": false, "kinetic_energy": "O 91%", "motion": "bends RuO₆ groups"}, {"frequency_cm-1": 327, "symmetry": "Ag", "relative_intensity": null, "raman_active": true, "kinetic_energy": "O 99%", "motion": "bends RuO₆ groups"}, {"frequency_cm-1": 333, "symmetry": "Bu (⊥ b)", "relative_intensity": 0, "raman_active": false, "kinetic_energy": "O 90%", "motion": "bends RuO₆ groups"}, {"frequency_cm-1": 349, "symmetry": "Au (∥ b)", "relative_intensity": 37, "raman_active": false, "kinetic_energy": "Ru 52%, O 45%", "motion": "bends RuO₆ groups"}, {"frequency_cm-1": 353, "symmetry": "Bg", "relative_intensity": null, "raman_active": true, "kinetic_energy": "O 99%", "motion": "bends RuO₆ groups"}, {"frequency_cm-1": 359, "symmetry": "Bu (⊥ b)", "relative_intensity": 41, "raman_active": false, "kinetic_energy": "O 51%, Ru 47%", "motion": "bends RuO₆ groups"}, {"frequency_cm-1": 366, "symmetry": "Bu (⊥ b)", "relative_intensity": 51, "raman_active": false, "kinetic_energy": "O 55%, Ru 42%", "motion": "bends RuO₆ groups"}, {"frequency_cm-1": 382, "symmetry": "Bu (⊥ b)", "relative_intensity": 3, "raman_active": false, "kinetic_energy": "O 66%, Ru 29%", "motion": "bends RuO₆ groups"}, {"frequency_cm-1": 386, "symmetry": "Bg", "relative_intensity": null, "raman_active": true, "kinetic_energy": "O 99%", "motion": "bends RuO₆ groups"}, {"frequency_cm-1": 395, "symmetry": "Au (∥ b)", "relative_intensity": 1, "raman_active": false, "kinetic_energy": "O 69%, Ru 27%", "motion": "bends RuO₆ groups"}, {"frequency_cm-1": 395, "symmetry": "Ag", "relative_intensity": null, "raman_active": true, "kinetic_energy": "O 100%", "motion": "bends RuO₆ groups"}, {"frequency_cm-1": 402, "symmetry": "Ag", "relative_intensity": null, "raman_active": true, "kinetic_energy": "O 100%", "motion": "bends RuO₆ groups"}, {"frequency_cm-1": 428, "symmetry": "Bg", "relative_intensity": null, "raman_active": true, "kinetic_energy": "O 100%", "motion": "bends RuO₆ groups"}, {"frequency_cm-1": 430, "symmetry": "Au (∥ b)", "relative_intensity": 0, "raman_active": false, "kinetic_energy": "O 84%", "motion": "bends RuO₆ groups"}, {"frequency_cm-1": 527, "symmetry": "Bu (⊥ b)", "relative_intensity": 8, "raman_active": false, "kinetic_energy": "O 91%", "motion": "stretches Ru–O antisymmetrically"}, {"frequency_cm-1": 532, "symmetry": "Au (∥ b)", "relative_intensity": 100, "raman_active": false, "kinetic_energy": "O 93%", "motion": "stretches Ru–O antisymmetrically"}, {"frequency_cm-1": 541, "symmetry": "Au (∥ b)", "relative_intensity": 3, "raman_active": false, "kinetic_energy": "O 91%", "motion": "stretches Ru–O antisymmetrically"}, {"frequency_cm-1": 542, "symmetry": "Bu (⊥ b)", "relative_intensity": 96, "raman_active": false, "kinetic_energy": "O 93%", "motion": "stretches Ru–O antisymmetrically"}, {"frequency_cm-1": 546, "symmetry": "Bu (⊥ b)", "relative_intensity": 89, "raman_active": false, "kinetic_energy": "O 94%", "motion": "stretches Ru–O antisymmetrically"}, {"frequency_cm-1": 558, "symmetry": "Au (∥ b)", "relative_intensity": 0, "raman_active": false, "kinetic_energy": "O 84%, Ru 16%", "motion": "stretches Ru–O antisymmetrically"}, {"frequency_cm-1": 574, "symmetry": "Bg", "relative_intensity": null, "raman_active": true, "kinetic_energy": "O 100%", "motion": "stretches Ru–O antisymmetrically"}, {"frequency_cm-1": 577, "symmetry": "Ag", "relative_intensity": null, "raman_active": true, "kinetic_energy": "O 100%", "motion": "stretches Ru–O antisymmetrically"}, {"frequency_cm-1": 582, "symmetry": "Ag", "relative_intensity": null, "raman_active": true, "kinetic_energy": "O 100%", "motion": "stretches Ru–O antisymmetrically"}, {"frequency_cm-1": 704, "symmetry": "Bg", "relative_intensity": null, "raman_active": true, "kinetic_energy": "O 99%", "motion": "stretches Ru–O antisymmetrically"}, {"frequency_cm-1": 743, "symmetry": "Bg", "relative_intensity": null, "raman_active": true, "kinetic_energy": "O 100%", "motion": "stretches Ru–O"}, {"frequency_cm-1": 770, "symmetry": "Ag", "relative_intensity": null, "raman_active": true, "kinetic_energy": "O 100%", "motion": "stretches Ru–O symmetrically"}]}, "ground_state": {"method": "r²SCAN", "program": "our DFT code", "energy_above_hull_meV_per_atom": 0, "magnetic_order_without_4f_moments": "antiferromagnetic"}, "notes_on_the_results": {"notes": ["The second strongest line, at 542 cm⁻¹, is 96% as strong as the strongest, so a small error could make them change places.", "The Born charges, as means over directions and each element's atoms, are 2.49 for Sr, 5.24 for Er, 6.06 for Ru and −2.71 for O. A line's dipole needn't follow from the mean Born charges, since their principal values run from −4.75 to −1.61 for O.", "The remaining notes are on the crystal's structure and ground state.", "Without a U, the gap in r²SCAN of a compound with moments on an open d shell can be several times too narrow.", "The ground state leaves out spin–orbit coupling, which is strong on Ru, and can change or remove the moments, and with them the order and any gap."]}, "run_times": {"this_property": ["Our DFT code, r²SCAN finite-difference Γ-point phonons with their ground state (20 atoms, 96 k-points, spin-polarised): 23 min on 16 vCPUs (AMD EPYC).", "Our DFT code, r²SCAN single point with Berry-phase polarisation, 31 runs (20 atoms, 245 k-points, spin-polarised): 31 s to 2.2 min each on 16 vCPUs, summing to 35 min.", "Our DFT code, HSE06 single point (20 atoms, 36 k-points, spin-polarised): 11 min on 16 vCPUs (Intel Xeon).", "Our DFT code, HSE06 DFPT permittivity and Born charges with their ground state (20 atoms, 36 k-points, spin-polarised): 34 min on 32 vCPUs (Intel Xeon).", "Together these used 37 vCPU-hours."]}}